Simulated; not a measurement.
{"formula": "ZnWO4", "space_group": "P2_1/c", "property": "surface energy and band edges", "of": {"face": "(0 1 0)", "termination": "O, with O at 0.15 Å and ZnW at 1.03 Å beneath it as cut"}, "method": {"name": "r²SCAN on a slab", "program": "dft"}, "notes": ["The cut breaks 7.0 W–O (1.97 Å) and 7.0 Zn–O (2.01 Å) bonds per nm², for the two new faces together.", "The slab is bare and stoichiometric. A learned potential (PET-OMat) chose its cut and starting positions, from which r²SCAN relaxed it.", "The values leave out spin–orbit coupling."], "caution": "Some of these results are doubtful; see the notes after them.", "structure": {"cell": {"a": 5.543, "b": 4.673, "c": 5.565, "beta": 112.39}, "sites": [["Zn", "2a", 0, 0, 0], ["W", "2d", 0.5, 0, 0.5], ["O", "4e", 0.1815, 0.1894, 0.3835], ["O", "4e", 0.3667, 0.7208, 0.6833]], "relaxed_in": "r²SCAN", "starting_structure": "a calculated one from the Alexandria database", "slab": {"atoms": 36, "thickness_A": 14.0, "surface_cell": {"a": 5.57, "b": 5.54, "gamma": 112.4}}}, "values": {"surface_energy_J_per_m2": null, "ionisation_energy_eV": null, "electron_affinity_eV": null}, "ground_state": {"method": "r²SCAN", "program": "dft", "energy_above_hull_meV_per_atom": 105, "magnetic_order": "none"}, "notes_on_the_results": {"notes": ["More than 3.5 Å below the face, neighbouring atoms move 0.5 Å against each other as the slab relaxes, so it may no longer be a piece of this crystal. So its figures are unreliable, and none is given as a value.", "The remaining notes are on the crystal's structure and ground state.", "The crystal lies 105 meV per atom above another structure of this formula, a measured one (COD 1520641) in space group P2/c.", "At its size, the gap in r²SCAN is typically 20 to 40% too narrow, by our tests, and can be under half the real one."], "on_the_method": {"known_error": "None applies, since it gives no value."}}, "run_times": {"this_property": ["The learned potential PET-OMat, first guess at the structure, which DFT may not use (12 atoms): 10 s on 4 vCPUs (Intel Xeon).", "The learned potential PET-OMat, screening and relaxations of candidate slabs, 3 runs (at most 128 atoms): from 89 s (1 face) to 10 min (12 faces) on 16 vCPUs, summing to 14 min.", "r²SCAN relaxation in a fixed cell, 5 runs (cell with vacuum): from 12 s (24 atoms, 12 k-points, 8 steps) to 35 s (48 atoms, 9 k-points, 9 steps) on 16 vCPUs, summing to 2.1 min.", "r²SCAN single point, 3 runs (cell with vacuum): from 10 s (48 atoms, 12 k-points) to 14 s (72 atoms, 12 k-points) on 16 vCPUs (AMD EPYC), summing to 34 s.", "r²SCAN single point, 7 runs: from 6 s (12 atoms, 100 k-points) to 35 s (36 atoms, 16 k-points, cell with vacuum) on 4 vCPUs, summing to 2.0 min.", "r²SCAN single point with band energies, 2 runs (cell with vacuum): 25 s (36 atoms, 20 k-points, bands at 28 k-points) and 43 s (72 atoms, 12 k-points, bands at 20 k-points) on 16 vCPUs (AMD EPYC).", "r²SCAN single point with band energies, 2 runs (12 atoms, bands at 1 k-point): 7 s (75 k-points) and 16 s (126 k-points) on 4 vCPUs.", "HSE06 single point with band energies (12 atoms, 126 k-points, bands at 3 k-points): 16 s on 16 vCPUs (AMD EPYC).", "HSE06 single point, 2 runs (cell with vacuum): 20 s (24 atoms, 9 k-points) and 43 s (48 atoms, 4 k-points) on 16 vCPUs.", "Together these used 5.3 vCPU-hours.", "These runs were for 3 cuts of its faces together."]}}